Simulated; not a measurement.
{"formula": "Sr5InGa2", "space_group": "I4/mcm", "property": "plasma frequency and Fermi velocity", "method": {"name": "r²SCAN", "program": "The DFT code and BoltzTraP2 26.3.1", "known_error": "In our tests on 28 metals, its plasma frequencies missed the measured ones by 13% in the median and were mostly too high, most of all in the magnets Fe and FeSn, at 1.7 and 2.6 times the measured."}, "notes": ["BoltzTraP2 interpolated the bands from 278 irreducible k-points. The sums over the Fermi surface are at 300 K, without spin–orbit coupling. The plasma frequency is Drude's, unscreened. All electrons are taken to have one mean free path λ, which isn't calculated. Correlations that make electrons heavier are left out.", "These are the figures of the magnetic order that is given, and can change much with that order."], "caution": "The crystal's structure or ground state is in some doubt; see the notes after the results.", "structure": {"cell": {"a": 8.474, "c": 16.387}, "sites": [["Sr", "4c", 0, 0, 0], ["Sr", "16l", 0.179, 0.679, 0.1412], ["In", "4a", 0, 0, 0.25], ["Ga", "8h", 0.3976, 0.8976, 0]], "relaxed_in": "r²SCAN", "starting_structure": "a calculated one from the Alexandria database"}, "values": {"plasma_frequency_eV": 1.74, "rms_fermi_velocity_1e5_m_per_s": 2.61, "resistivity_times_mean_free_path_1e-16_ohm_m2": 45.9, "lowest_plasma_frequency_eV": 1.4, "highest_plasma_frequency_eV": 1.89, "resistivity_times_mean_free_path_along_best_axis_1e-16_ohm_m2": 40.6, "resistivity_times_mean_free_path_along_worst_axis_1e-16_ohm_m2": 62.0, "spin_polarisation_of_current_percent": 27}, "ground_state": {"method": "r²SCAN", "program": "dft", "energy_above_hull_meV_per_atom": 0, "magnetic_order": "ferromagnetic"}, "notes_on_the_results": {"notes": ["The plasma frequency is 1.89 eV in the ab plane and 1.40 along c, with a root mean square of 1.74.", "The resistivity times λ is 40.6 × 10⁻¹⁶ Ω m² in the ab plane and 62.0 along c, with a harmonic mean of 45.9.", "The mean plasma frequency is 1.39 eV for the majority spin and 1.05 eV for the minority spin, which add in squares. In these sums the two spins have 0.44 and 0.18 states per eV and atom, with root-mean-square velocities of 2.47 and 2.91 × 10⁵ m/s. With one relaxation time, the current's spin polarisation is 27%, in favour of the majority spin.", "The remaining notes are on the crystal's structure and ground state.", "DFT often gives a metal weak moments that the real one lacks, so this one's may not be real."]}, "run_times": {"this_property": ["r²SCAN single point with band energies, 7 runs (16 atoms, 147 k-points, spin-polarised): from 30 s (bands at 20 k-points) to 2.4 min (bands at 320 k-points) on 16 vCPUs (AMD EPYC), summing to 9.8 min.", "BoltzTraP2, band interpolation and Boltzmann transport, 4 runs (16 atoms): from 4 s (19 bands, 20 irreducible k-points) to 5 s (21 bands, 278 irreducible k-points) on 4 vCPUs (AMD EPYC), summing to 17 s.", "Together these used 2.6 vCPU-hours."]}}